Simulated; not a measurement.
{"formula": "Sr4SbAsN", "space_group": "Cmcm", "property": "Mössbauer parameters", "of": {"nucleus": "121Sb"}, "method": {"name": "r²SCAN+rVV10", "program": "dft", "known_error": "In our tests its isomer shifts missed 16 measured ones by 0.5 mm/s on average, and its quadrupole couplings missed 83 measured ones of various elements, three of them Sb's, by 10% in the median."}, "notes": ["The parameters are for atoms at rest. Velocities are for the γ ray of 37.13 keV. The coupling is eQVzz, for the ground level's tabulated quadrupole moment Q of −543 mb (Stone, IAEA, INDC(NDS)-0833, 2021).", "The hyperfine field rests on the calculated magnetic order, leaves out its orbital and dipolar parts, and isn't given as a value. At Sb in Pd₂MnSb it was 15% too large (Phys. Rev. C 13, OSTI 7362589).", "The isomer shift is against InSb, from the density at the nucleus by a straight line that is fitted to the measured shifts of 16 sites. In our tests that line put InSb itself at +0.47 mm/s, and not at zero. How well it ranks similar crystals hasn't been tested.", "Spin–orbit coupling is left out, which can move the gradients at and beside Sb. In our tests it moved some heavy elements' by next to nothing, and Bi's in Bi₂Se₃ by over half.", "The gradients are those of the magnetic state, whose order, uneven filling of the orbitals or slight distortion can give a site a gradient or an asymmetry that the structure's symmetry forbids.", "The remaining notes are on the crystal's structure and ground state.", "r²SCAN+rVV10 can give a metal moments that are too large, or that the real one lacks, and can choose the wrong order."], "caution": "Some of these results are doubtful; see the notes after them.", "values": {"sites": {"Sb": {"isomer_shift_mm_per_s": 1.35, "quadrupole_coupling_mm_per_s": 0.93, "Vzz_1e21_V_per_m2": -2.13, "asymmetry": 0.35, "Vzz_axis": "along b (towards a neighbouring Sr)", "contact_hyperfine_field_T": null}}}, "structure": {"cell": {"a": 7.024, "b": 16.644, "c": 7.036}, "sites": [["Sr", "4c", 0, 0.0779, 0.25], ["Sr", "4c", 0, 0.4133, 0.25], ["Sr", "8d", 0.25, 0.25, 0], ["Sb", "4c", 0, 0.6097, 0.25], ["As", "4c", 0, 0.884, 0.25], ["N", "4c", 0, 0.2502, 0.25]], "relaxed_in": "r²SCAN+rVV10", "starting_structure": "a calculated one from the Alexandria database"}, "ground_state": {"method": "r²SCAN+rVV10", "program": "dft", "energy_above_hull_meV_per_atom": 99, "magnetic_order": "ferromagnetic", "kind_of_order_is_decided_in_this_method": false}, "notes_on_the_results": {"notes": ["At Sb, a coarser mesh of k-points changes the quadrupole coupling by 0.06 mm/s.", "At Sb the calculation gives a contact hyperfine field of −0.1 T, counted as positive along the crystal's net spin moment.", "By Löwdin's projections, Sb's valence shell holds 1.45 s and 3.94 p electrons, of which the p orbital along the axis of Vzz holds 1.31 electrons, and the two across it 1.32 each on average. These counts move charge from anions to cations, so they compare only between sites with like neighbours, and to about 0.03 electron. In our tests an imbalance of under 0.2 electron followed the gradient poorly. In a few test crystals an s electron was worth about −19 mm/s of shift, and a p electron +1.", "The remaining notes are on the crystal's structure and ground state.", "The magnetic order is undecided, since the lowest states are too close to rank with confidence."]}, "run_times": {"this_property": ["r²SCAN+rVV10 single point with electric field gradients, 2 runs (14 atoms, spin-polarised): 31 s (200 k-points) and 55 s (480 k-points) on 16 vCPUs (AMD EPYC).", "r²SCAN+rVV10 single point (14 atoms, 300 k-points, spin-polarised): 96 s on 16 vCPUs (Intel Xeon).", "Together these used 49 vCPU-minutes."]}}